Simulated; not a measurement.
{"formula": "AgAlGeSe4", "space_group": "I-4", "property": "phonon spectrum", "method": {"name": "harmonic phonons by finite displacements in r²SCAN+rVV10", "program": "The DFT code for the forces and phonopy 4.13 for the dynamical matrices, with our own scripts for the force constants, their interpolation and the sums", "known_error": "In our tests of r²SCAN on insulators without moments, the highest optical frequency at Γ, without any longitudinal shift, was typically 1.3% from the measured one (91 crystals) and the entropy at 298 K 1.2% (62), with nine in ten within about 6 and 4%, but one soft polar mode was 30% too low. Those tests had phonopy's usual interpolation, and not this one, which hasn't been tested against measurement. It's least sure for the softest sound waves, which it can make too stiff or too soft, and so for the displacements, above all in layers, chains or molecules."}, "notes": ["The force constants are from frozen waves at 4 distinct wavevectors, on a superlattice that is at least 11 Å across.", "The LO–TO splitting is from Born charges and ε∞ found by perturbation theory with r²SCAN.", "The optical frequencies at Γ are without the shift of the longitudinal modes.", "The sums over the modes are given whether or not the crystal survives to each temperature, and leave out anharmonicity and thermal expansion.", "An instability between the calculated wavevectors could be missed, as could a weak one to a uniform strain.", "The Debye temperature is that of a Debye spectrum with the same mean frequency, and can lie far from the usual one, which rests on the sound waves.", "Wavevectors q are in the reciprocal axes of the conventional cell.", "The remaining notes are on the crystal's structure and ground state.", "r²SCAN+rVV10 puts Cu's and Ag's filled d levels too high, so such a compound's gap is typically 0.6 to 1.1 eV too narrow, and can close."], "structure": {"cell": {"a": 5.898, "c": 10.236}, "sites": [["Ag", "2a", 0, 0, 0], ["Al", "2b", 0, 0, 0.5], ["Ge", "2c", 0, 0.5, 0.25], ["Se", "8g", 0.2313, 0.2355, 0.3632]], "relaxed_in": "r²SCAN+rVV10", "starting_structure": "a calculated one from the Alexandria database"}, "values": {"has_imaginary_modes": false, "highest_frequency_cm-1": 374, "optical_frequencies_at_gamma_cm-1": [47, 47, 71, 113, 113, 126, 128, 154, 154, 175, 179, 212, 244, 276, 276, 352, 352, 355], "highest_longitudinal_frequency_at_gamma_cm-1": 374, "frequencies_at_zone_boundary_cm-1": {"q = (1/2, 0, 1/2)": [34, 45, 47, 56, 67, 89, 98, 100, 121, 135, 138, 151, 172, 189, 206, 248, 279, 286, 351, 361, 372], "q = (0, 0, 1)": [36, 36, 55, 76, 76, 89, 89, 101, 105, 121, 152, 152, 157, 193, 203, 263, 278, 278, 368, 368, 370], "q = (1/2, 1/2, 0)": [40, 44, 44, 57, 70, 73, 90, 100, 129, 136, 145, 154, 166, 200, 202, 250, 280, 288, 355, 360, 369]}, "dispersion_cm-1": {"(ζ, 0, 0)": {"ζ = 0": [0, 0, 0, 47, 49, 71, 113, 113, 126, 128, 154, 156, 175, 179, 212, 244, 276, 287, 352, 355, 374], "ζ = 1/4*": [27, 30, 42, 46, 55, 73, 103, 109, 126, 128, 148, 156, 175, 182, 211, 245, 277, 286, 353, 355, 373], "ζ = 1/2*": [42, 45, 46, 55, 66, 80, 95, 105, 123, 132, 140, 152, 170, 190, 206, 249, 279, 286, 354, 360, 371], "ζ = 3/4*": [40, 43, 52, 66, 70, 85, 92, 102, 113, 131, 147, 148, 163, 194, 202, 257, 278, 282, 363, 365, 369], "ζ = 1": [36, 36, 55, 76, 76, 89, 89, 101, 105, 121, 152, 152, 157, 193, 203, 263, 278, 278, 368, 368, 370]}, "(ζ, ζ, 0)": {"ζ = 0": [0, 0, 0, 47, 49, 71, 113, 113, 126, 128, 154, 156, 175, 179, 212, 244, 276, 287, 352, 355, 374], "ζ = 1/8*": [19, 24, 31, 49, 50, 72, 107, 110, 127, 128, 153, 153, 176, 181, 211, 244, 277, 286, 353, 354, 373], "ζ = 1/4*": [32, 41, 49, 50, 58, 73, 98, 103, 126, 131, 147, 152, 175, 186, 210, 246, 279, 286, 354, 357, 371], "ζ = 3/8*": [38, 45, 47, 56, 66, 75, 92, 99, 128, 136, 143, 152, 171, 193, 206, 248, 280, 287, 355, 359, 369], "ζ = 1/2": [40, 44, 44, 57, 70, 73, 90, 100, 129, 136, 145, 154, 166, 200, 202, 250, 280, 288, 355, 360, 369]}, "(0, 0, ζ)": {"ζ = 0": [0, 0, 0, 47, 47, 71, 113, 113, 128, 130, 154, 154, 177, 179, 212, 259, 276, 276, 352, 352, 373], "ζ = 1/4*": [18, 18, 27, 49, 49, 71, 111, 111, 122, 133, 154, 154, 172, 183, 211, 259, 277, 277, 354, 354, 372], "ζ = 1/2*": [30, 30, 49, 55, 55, 73, 105, 105, 115, 133, 153, 153, 165, 187, 208, 261, 277, 277, 360, 360, 371], "ζ = 3/4*": [35, 35, 55, 67, 67, 88, 96, 96, 109, 128, 153, 153, 159, 191, 204, 262, 278, 278, 365, 365, 370], "ζ = 1": [36, 36, 55, 76, 76, 89, 89, 101, 105, 121, 152, 152, 157, 193, 203, 263, 278, 278, 368, 368, 370]}}, "density_of_states": {"bin_width_cm-1": 20, "percent_of_modes": [0, 5, 13, 7, 9, 4, 9, 9, 5, 5, 5, 0, 5, 4, 5, 0, 0, 6, 8]}, "mean_frequency_cm-1": 169, "mean_frequency_by_element_cm-1": {"Ag": 78, "Al": 312, "Ge": 198, "Se": 148}, "debye_temperature_of_the_mean_frequency_K": 323, "widest_gap_cm-1": 63, "branch_groups": [{"branches": 15, "range_cm-1": [0, 212], "kinetic_energy_percent": {"Se": 68, "Ag": 20}}, {"branches": 1, "range_cm-1": [244, 263], "kinetic_energy_percent": {"Ge": 51, "Se": 49}}, {"branches": 2, "range_cm-1": [276, 288], "kinetic_energy_percent": {"Ge": 59, "Se": 40}}, {"branches": 3, "range_cm-1": [351, 374], "kinetic_energy_percent": {"Al": 80, "Se": 17}}], "zero_point_energy_meV_per_atom": 31.4, "vibrational_free_energy_meV_per_atom": {"50 K": 30, "100 K": 25, "200 K": 2, "298 K": -31, "600 K": -175, "1000 K": -426}, "vibrational_entropy_J_per_K_mol_atoms": {"50 K": 6.2, "100 K": 14.8, "200 K": 27.9, "298 K": 36.9, "600 K": 53.6, "1000 K": 66.2}, "isochoric_heat_capacity_J_per_K_mol_atoms": {"50 K": 9.1, "100 K": 15.9, "200 K": 21.4, "298 K": 23.2, "600 K": 24.5, "1000 K": 24.8}, "isochoric_specific_heat_at_298_K_J_per_g_K": 0.31, "mean_on_site_force_constant_N_per_m": {"Ag": 54, "Al": 172, "Ge": 209, "Se": 133}, "rms_displacement_along_one_axis_at_298_K_Å": {"Ag": 0.158, "Al": 0.108, "Ge": 0.107, "Se": 0.116}, "rms_displacement_along_one_axis_at_0_K_Å": {"Ag": 0.052, "Al": 0.053, "Ge": 0.043, "Se": 0.046}, "rms_displacement_by_axis_at_298_K_Å": {"Ag": {"c": 0.153, "perpendicular to c": 0.16}, "Al": {"c": 0.109, "perpendicular to c": 0.108}, "Ge": {"c": 0.1, "perpendicular to c": 0.111}, "Se": {"c": 0.124, "perpendicular to c": 0.112}}}, "ground_state": {"method": "r²SCAN+rVV10", "program": "dft", "energy_above_hull_meV_per_atom": 3, "magnetic_order": "none"}, "notes_on_the_results": {"notes": ["For the interpolation, each force constant, apart from the dipoles' part, which is summed by Ewald's method, is shared among its pair's periodic images, with weights that fall as the seventh power of their distance, and the shares are then adjusted to meet Born and Huang's conditions of rotational invariance and zero stress. That leaves the modes at the superlattice's own wavevectors as they were calculated.", "The zone's boundary is listed only where a wave doubles the cell. The softest mode there has 51% of its kinetic energy on Se, 34% on Ag and 12% on Ge. Ag moves furthest.", "The dispersion's lines are in the reciprocal axes of the conventional cell, and run from Γ up to the wave that doubles the primitive cell. A point with * is interpolated, which is least sure for the lowest branches, and can make a real mode imaginary, or an imaginary one real. At ζ = 0 the longitudinal modes have their shift for that direction."]}, "run_times": {"this_property": ["r²SCAN+rVV10 single point, 13 runs (7 atoms, 128 k-points): 20 to 34 s each on 4 vCPUs (Intel Xeon), summing to 6.7 min.", "r²SCAN+rVV10 single point, 38 runs (14 atoms, 64 k-points): 7 to 45 s each on 16 vCPUs, summing to 12 min.", "r²SCAN DFPT permittivity and Born charges with their ground state (7 atoms, 5×5×5 k-mesh, further k-points of its own for the field's response): 27 s on 16 vCPUs (Intel Xeon).", "phonopy, phonon spectrum and thermal properties from given force constants (7 atoms): 2 s on 4 vCPUs (AMD EPYC).", "phonopy, phonon spectrum and thermal properties from given force constants (7 atoms): 7 s on 1 vCPU (Intel Xeon).", "phonopy, phonon density of states from given force constants (7 atoms): 3 s on 1 vCPU (Intel Xeon).", "phonopy, phonon dispersion from given force constants (7 atoms): 1 s on 1 vCPU (Intel Xeon).", "Together these used 3.8 vCPU-hours."]}}